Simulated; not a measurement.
{"formula": "PaCoGeH", "space_group": "P-6m2", "property": "magnetic ground state among collinear orders", "method": {"name": "r²SCAN", "program": "dft", "known_error": "On metals of V to Ni other than oxides and halides in our tests, it told rightly whether a magnet has a net moment or is an antiferromagnet in 82 of 96, made strong magnets' net moments 14% too large on average, and gave moments to 13 of 22 that have no magnetic order. Its competing phases and elements may have used any of our builds. Put on one zero, their energies agreed within 0.13 meV per atom in nine of ten, but about one magnetic run in fifty ended in another state."}, "notes": ["The moments are spins alone, and a site's is that within a sphere whose radius is about 0.4 of its atom's shortest bond.", "The values with spin–orbit coupling rest on a further run, with no atom moved and the spins started along c. All the others leave it out.", "Few compounds of Pa have been made, so a missing competing phase is likelier than usual.", "Plain r²SCAN's moments in the antiferromagnetic metals that we tested were about right where the measured ones are large, but 1 to 2 μB too high where those are about 2 μB or less. Plain r²SCAN also gives moments, small or large, to many metals that have no magnetic order.", "DFT can miss strong correlation in the 5f bands of protactinium, so the real states at the Fermi level may be quite different."], "caution": "Some of these results are doubtful; see the notes after them.", "values": {"magnetic_order": "antiferromagnetic", "kind_of_order_is_decided_in_this_method": true, "net_moment_μB_per_formula_unit": 0.0, "site_moments_μB": {"Co": [0.96, -0.96]}, "with_spin_orbit": {"sizes_of_spin_moments_μB": {"Co": 0.95}}, "without_it_on_the_same_k_points": {"sizes_of_spin_moments_μB": {"Co": 0.97}}, "list_of_orders": [{"order": "the ground state's order (spins opposed in all of the Co–Co pairs at 3.63 Å, 2/3 at 4.16 Å and 2/3 at 7.21 Å)", "energy_meV_per_magnetic_atom": -87}, {"order": "spins opposed in all of the Co–Co pairs at 3.63 Å, 2/3 at 4.16 Å and 1/3 at 7.21 Å", "energy_meV_per_magnetic_atom": -86}, {"order": "spins opposed in all of the Co–Co pairs at 3.63 Å, none at 4.16 Å and none at 7.21 Å", "energy_meV_per_magnetic_atom": -76}, {"order": "no moments", "energy_meV_per_magnetic_atom": 0}]}, "structure": {"cell": {"a": 4.173, "c": 3.66}, "sites": [["Pa", "1a", 0, 0, 0], ["Co", "1d", "1/3", "2/3", 0.5], ["Ge", "1f", "2/3", "1/3", 0.5], ["H", "1c", "1/3", "2/3", 0]], "relaxed_in": "r²SCAN", "starting_structure": "a calculated one from the Alexandria database"}, "ground_state": {"method": "r²SCAN", "program": "dft", "energy_above_hull_meV_per_atom": 0}, "notes_on_the_results": {"notes": ["By their coarse meshes of k-points, the list's energies can be several meV off.", "Spins are opposed in all of the Co–Co pairs at 3.66 Å and in 2/3 at 4.17 Å. The spins form alternating (101) layers, 2.6 Å apart.", "This is the lowest state found from seven collinear starts. The list's distances and energies, per Co, are from rougher runs with fewer k-points, on the structure relaxed from parallel spins. With the two compared states relaxed and with the full k-points, this state lies 94 meV per Co below the state without moments."]}}